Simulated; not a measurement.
{"step": "Ni(Me-amd)2* → Ni(CH3NC(CH3)NCH2)(Me-amd)* + H*", "covered_by": "Cl*, 8 in the cell, or 5.2 a nm²", "abbreviations": {"Me-amd": "N,N'-dimethylacetamidinate, C4H9N2"}, "face": "NiSi(111)", "about": "Part of a network of reactions for the thermal atomic layer deposition of NiSi on itself. The slab was cut from the crystal at rev-vdW-DF2's lattice (a = 5.156, b = 3.364, c = 5.600 Å), and is 8.2 Å thick, with its lowest 57% of atoms held and Ni and Si outermost. In rev-vdW-DF2 it had the lowest surface energy, by only 1 to 3%, of 39 endings of 9 low-index faces that aren't polar, each in its smallest cell, at chemical potentials midway between those of the film's equilibria with its two neighbouring solids. In rev-vdW-DF2's tests of this slab with Cl, CO and an adatom, a finer k-mesh than the energies' moved an energy of adsorption by up to 0.01 eV (0.8%), a wider cell (where the site was the same) by 0.009 eV (0.7%), and more held layers by 0.03 eV (2.3%), where the percentages are of those energies' mean size.", "method": "Plane-wave PAW DFT in our DFT code. rev-vdW-DF2 made the structures and vibrations, from starts that learned potentials proposed, and r²SCAN+rVV10, optB88-vdW and RPBE are single points on those structures. optB88-vdW is close kin to rev-vdW-DF2, so their agreement shows little. RPBE has no dispersion, so it binds large fragments too weakly, to the slab and to each other. A star marks what is adsorbed. Energies are electronic, with no zero-point energy unless they say so. PET-MAD ran with D3 dispersion. The slab is Ni56Si64, with its lowest 68 atoms held, in a cell of 1.54 nm² by 25 Å, with a dipole correction. Its k-mesh is 2×2 shifted for structures and 3×3 shifted for energies, which are extrapolated from a Gaussian smearing of 0.2 eV. Each energy had a search for lower electronic states. rev-vdW-DF2's also tested for a magnet, and the other methods have spin only where it found one. In a bond or a structure the slab's atoms are marked (s) and the layer's (l), and z is from the slab's highest atom under the layer alone. Atoms count as bonded within 1.22 times the sum of their covalent radii plus 0.1 Å, and hollows of different stacking aren't told apart. Wavenumbers are with the slab held still, so by the reduced mass the stretch of a bond to one of its atoms is too low, by up to about half where that atom is much the lighter. The layer is held still too, so the stretch of a heavy atom's bond to one of its light atoms can be several times too low. The layer's copies are spectators, and whatever the equation names is added to them. Every structure has that same count, which stay whole on the slab but are arranged anew, and its energy is taken against the layer alone, as its own search arranged it, which needn't be the lowest way. What is added can squeeze the spectators into the rest of a small cell, which can cost more than on a wide face at this coverage. Only a metal atom that is added, bare or in a complex, may bond to spectators, and not if one of its ligands is their like. Any other bond to one counts as another species, and so as another step. Whether such a layer would form, or last at a process's temperature, isn't tested here. Each reactant and product is at its lowest found, in a cell of its own with the whole layer. But Ni(Me-amd)2* was sought by landing the free molecule, so a lower form may lie behind a barrier. A path may pass through such a form, and the values still count from the given one.", "the_layer_alone_in_rev-vdW-DF2": {"copies_by_their_bonds": {"Cl to 1 Si": 8}}, "search": "The learned potential PET-MAD began 18 scans and 40 guesses with the bonds half made, tried tops in 64 further arrangements of the spectators, and refined the lowest. DFT tried 3 of its lowest paths, and a lower one may exist. Moves between sites, of the spectators too, are taken to be faster than the step.", "known_errors": ["Against 15 barriers of small molecules on Ru, Rh, Ir and NiAl, derived from measurements (three are those of functionals that match molecular beams, one of them RPBE), the mean absolute error was 0.41 eV (46% of the mean size) in rev-vdW-DF2, 0.50 (55%) in r²SCAN+rVV10, 0.35 (39%) in optB88-vdW and 0.16 (18%) in RPBE. On average rev-vdW-DF2 put the 7 from the gas 0.56 eV (77%) too low, the 5 splittings on the surface 0.29 eV (31%) too low and the 3 recombinations 0.28 eV (22%) too high. In rev-vdW-DF2, 29 differences between them of over 0.2 eV (0.87 on average) were 58% off, and 86% had the right sign. So rev-vdW-DF2 missed our pass mark (0.2 eV and 25%, with differences under 50% off and 85% right in sign). RPBE met it. Trends between faces are barely tested. No measured case had a halogen, a precursor or a large ligand, or was on Mo or a silicide.", "In all 26 whole reactions that were checked against tabulated enthalpies (of metal halides, carbonyls and RuO₄), all four methods put the way from the gaseous precursor to the film too far uphill, by a mean 1.6 to 1.9 eV a molecule (47% to 57% of the mean size). Their spread doesn't show this error, and how it's shared among the steps is unknown.", "That check is of clean faces. Among spectators only two values were checked, water's binding among O on Ru and CO's barrier to burning among O on Rh (with 0.44 of a layer, against the measured 0.5), and the mean absolute error was 0.18 eV (20% of the mean size) in rev-vdW-DF2, 0.33 (37%) in r²SCAN+rVV10, 0.18 (21%) in optB88-vdW and 0.27 (30%) in RPBE. These are too few for a pass.", "A lower arrangement may exist. A fragment that is no step's reactant has seldom had such a start.", "Of 161 random states and tops on covered faces, a search twice as long from another seed found one lower by over 0.1 eV for 29 (18%), by 1.12 eV at most, and only a higher one for 25. It found one for 1 of the 2 that had none.", "In 14 random cases with no spin in the narrower cells, VASP's r²SCAN+rVV10 gave the saddles' heights over their two ends within 0.008 eV of this program's on average (1.0% of their mean size), and 0.04 eV at worst."], "outcome": "The top is a saddle that was converged on DFT's forces, with a negative curvature along its mode. DFT relaxations from its two sides gave the structures before and after it. Those could stop at 0.05 eV/Å, so either may be a shelf and no true minimum.", "top_above_the_reactants_eV": {"covered": {"rev-vdW-DF2": 1.12, "r²SCAN+rVV10": 1.03, "optB88-vdW": 1.18, "RPBE": 1.13, "range": "0.15 eV, 13% of their mean size (0.15 eV without RPBE)"}, "clean": {"rev-vdW-DF2": 1.41, "r²SCAN+rVV10": 1.48, "optB88-vdW": 1.42, "RPBE": 1.4}}, "top_above_the_free_molecule_eV": {"covered": {"rev-vdW-DF2": -2.79, "r²SCAN+rVV10": -3.24, "optB88-vdW": -2.86, "RPBE": 0.6, "range": "3.84 eV, 162% of their mean size (0.45 eV without RPBE)", "signs": "differ, but only by RPBE's"}, "clean": {"rev-vdW-DF2": -3.47, "r²SCAN+rVV10": -3.86, "optB88-vdW": -3.54, "RPBE": -0.96}}, "rise_of_the_top_from_the_clean_face_eV": {"rev-vdW-DF2": 0.68, "r²SCAN+rVV10": 0.62, "optB88-vdW": 0.68, "RPBE": 1.56, "range": "0.94 eV, 106% of their mean size (0.06 eV without RPBE)", "signs": "agree"}, "entrance": "PET-MAD pressed the molecule through the layer onto the slab and lifted it off in several ways, and DFT relaxed only the highest point of the lowest one or two, with the height of its centre held and springs that keep its bonds from stretching far, which can raise it. A point whose layer then moved by over 0.8 Å is passed over, so the easiest way in may be lower. It lay 4.4 Å from the slab, and at -0.57 eV against the free molecule in rev-vdW-DF2. So no clear barrier over the gas was seen, but the potential may hide one further in.", "rates": {"about": "By transition-state theory, at kT/h over the highest in free energy of the top and the two sides, with no tunnelling, diffusion or count of equivalent paths. Where two fragments meet, a constant is per site, and is to be multiplied by both coverages. The adsorbate's atoms vibrate harmonically on a rigid slab, with imaginary modes and those under 50 cm⁻¹ raised to that, which understates the entropy of what is loosely bound. They leave out the layer's own vibrations and the entropy of its arrangements. The products apart have no energy here, so no rise to them is counted.", "°C": [200, 300, 400], "forward": {"rev-vdW-DF2_zero_point_change_to_the_top_eV": -0.15, "rev-vdW-DF2_prefactor_over_the_top_at_300_°C_per_s": "6.5e+12", "log10_rate_constant_per_s": {"rev-vdW-DF2": [2.5, 4.3, 5.6], "r²SCAN+rVV10": [3.4, 5.1, 6.3], "optB88-vdW": [1.8, 3.8, 5.1], "RPBE": [2.3, 4.2, 5.5], "range": [1.6, 1.3, 1.2], "range_without_RPBE": [1.6, 1.3, 1.2]}}, "from_the_gas": {"about": "Of an ideal gas that is trapped at every collision, and then either leaves or takes this step, on 15 sites a nm². It assumes a free way to where the path begins, which may be a ready hole in the layer, so the real chance may be orders of magnitude lower.", "collisions_per_site_and_s_at_10_Pa": [5300.0, 4800.0, 4500.0], "log10_chance_per_collision_if_the_way_in_is_free": {"rev-vdW-DF2": [0.0, 0.0, 0.0], "r²SCAN+rVV10": [0.0, 0.0, 0.0], "optB88-vdW": [0.0, 0.0, 0.0], "RPBE": [-16.9, -15.7, -14.9], "range": [16.9, 15.7, 14.9], "range_without_RPBE": [0.0, 0.0, 0.0]}}}, "in_rev-vdW-DF2": {"apart": {"Ni(Me-amd)2*": "Ni to 2 Ni and 3 Si; N to 1 Si (×2); N to 1 Ni"}, "along_the_path": {"before": {"eV_against_the_top_on_the_structures_mesh": -0.9, "parting_C13–H15_Å": 1.11, "bonded": "Ni to 1 Ni and 3 Si; N to 1 Si (×2)"}, "top": {"eV_against_the_top_on_the_structures_mesh": 0.0, "parting_C13–H15_Å": 1.64, "bonded": "Ni to 1 Ni and 3 Si; N to 1 Si (×2); C to 1 Ni; H to 1 Ni and 1 Si"}, "after": {"eV_against_the_top_on_the_structures_mesh": -0.2, "parting_C13–H15_Å": 2.23, "bonded": "Ni to 1 Ni and 3 Si; N to 1 Si (×2); C to 1 Ni; H to 1 Ni and 1 Si"}}, "at_the_top": {"bonds_to_the_slab_Å": {"Ni1–Si(s)": [2.19, 2.28, 2.43], "Ni1–Ni(s)": [2.71], "N12–Si(s)": [1.79], "C13–Ni(s)": [2.11], "H15–Ni(s)": [1.54], "H15–Si(s)": [1.79], "N27–Si(s)": [1.8]}, "own_bonds_Å": {"Ni1–N6": 1.96, "C2–N6": 1.46, "N6–C7": 1.31, "C7–C8": 1.5, "C7–N12": 1.35, "N12–C13": 1.45, "Ni1–N21": 1.99, "C17–N21": 1.46, "N21–C22": 1.3, "C22–C23": 1.51, "C22–N27": 1.38, "N27–C28": 1.47}, "bader_charge_e": -1.53, "bader_charges_e": {"Ni1": 0.03, "C2": 0.34, "N6": -1.11, "C7": 1.05, "C8": 0.02, "N12": -1.45, "C13": 0.15, "C17": 0.32, "N21": -1.14, "C22": 1.03, "C23": 0.02, "N27": -1.42, "C28": 0.32}, "work_function_eV": {"the_layer_alone": 5.55, "with_it": 4.08}, "wavenumbers_cm-1": "767i 71 81 98 104 114 128 139 148 155 169 181 184 194 202 209 217 248 259 263 281 293 314 338 340 389 391 426 476 521 546 556 559 647 651 710 826 826 860 968 994 1000 1007 1025 1037 1070 1081 1085 1094 1108 1124 1126 1149 1163 1189 1314 1345 1351 1377 1389 1391 1409 1410 1411 1416 1418 1426 1432 1440 1445 1450 1457 1462 1550 1565 1681 2909 2912 2932 2941 2943 2957 2969 2991 3003 3005 3009 3026 3034 3062 3064 3073 3076", "to_the_nearest_spectators_Å": ["H14–Cl(l) 2.45", "H19–Cl(l) 2.52", "H31–Cl(l) 2.53"], "structure_Å": "Ni1 0.00 0.00 0.95; C2 1.26 -0.85 3.53; H3 0.51 -0.73 4.32; H4 2.26 -0.88 3.99; H5 1.11 -1.82 3.04; N6 1.17 0.18 2.51; C7 1.81 1.32 2.68; C8 2.34 1.80 4.00; H9 2.05 1.14 4.83; H10 1.93 2.80 4.20; H11 3.43 1.89 3.98; N12 1.95 2.14 1.61; C13 2.47 3.48 1.70; H14 1.77 4.19 2.16; H15 3.47 3.47 0.41; H16 3.43 3.53 2.24; C17 -2.07 0.50 2.95; H18 -3.15 0.59 2.74; H19 -1.60 1.45 2.67; H20 -1.93 0.36 4.03; N21 -1.47 -0.58 2.17; C22 -1.60 -1.81 2.59; C23 -2.27 -2.14 3.89; H24 -1.61 -1.92 4.75; H25 -2.57 -3.19 3.94; H26 -3.18 -1.53 4.02; N27 -1.05 -2.83 1.85; C28 -0.49 -3.96 2.62; H29 0.23 -3.60 3.37; H30 0.05 -4.63 1.94; H31 -1.27 -4.55 3.12; Ni(s) -0.51 -1.15 -1.44; Si(s) -1.34 0.98 -0.61; Si(s) 1.44 1.68 -0.04; Si(s) 1.50 -0.81 -0.42; Ni(s) 2.30 4.20 -0.27; Si(s) 4.72 4.04 -0.75; Si(s) -1.04 -2.89 0.06; Cl(l) -0.05 5.81 1.91; Cl(l) -2.53 3.70 2.03; Cl(l) -2.57 -6.16 1.66"}}, "run_times": ["a search for a fragment's layers with the learned potential PET-MAD (144 atoms): 4,273 s on 16 vCPUs (AMD EPYC).", "anneals by molecular dynamics, and relaxations with a learned potential, and not DFT (128 atoms): 38 s on one shared H100.", "relaxations with a learned potential, and not DFT (128 atoms): 1 s on one shared H100.", "rev-vdW-DF2 relaxation of a slab in our DFT code, 5 runs (128 atoms): 82 to 273 s each on 16 vCPUs (AMD EPYC, Intel Xeon).", "rev-vdW-DF2 single point on a slab in our DFT code, with a search for lower electronic states, 3 runs (128 to 159 atoms): 32 to 1,439 s each on 16 vCPUs (AMD EPYC, Intel Xeon).", "a search for a fragment's poses with the learned potential PET-MAD (151 atoms): 2,340 s on 16 vCPUs (Intel Xeon).", "a search for a step's saddles with the learned potential PET-MAD, 2 runs (151 to 159 atoms): 2,033 to 3,780 s each on 16 vCPUs (AMD EPYC, Intel Xeon).", "a search for a fragment's poses among spectators with the learned potential PET-MAD (159 atoms): 1,666 s on 16 vCPUs (AMD EPYC).", "rev-vdW-DF2 search for a saddle and its ends in our DFT code, with the learned potential PET-MAD choosing the steps (159 atoms): 1,513 s on 16 vCPUs (AMD EPYC).", "r²SCAN+rVV10 single point on a slab in our DFT code, with a search for lower electronic states, 2 runs (128 to 159 atoms): 373 to 635 s each on 16 vCPUs (AMD EPYC, Intel Xeon).", "optB88-vdW single point on a slab in our DFT code, with a search for lower electronic states, 2 runs (128 to 159 atoms): 65 to 160 s each on 16 vCPUs (AMD EPYC, Intel Xeon).", "RPBE single point on a slab in our DFT code, with a search for lower electronic states, 2 runs (128 to 159 atoms): 63 to 76 s each on 16 vCPUs (AMD EPYC).", "rev-vdW-DF2 force constants of an adsorbate by finite differences in our DFT code, 6 runs (159 atoms): 736 to 1,377 s each on 16 vCPUs (AMD EPYC, Intel Xeon)."]}